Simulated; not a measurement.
{"formula": "PuAuSbH", "space_group": "P4/nmm", "property": "magnetic ground state among collinear orders", "method": {"name": "r²SCAN", "program": "dft", "known_error": "On compounds of Ce, Yb and the actinides in our tests, it told rightly whether a magnet has a net moment or is an antiferromagnet in 29 of 41, and gave moments to 30 of 43 that have no magnetic order. Its competing phases and elements may have used any of our builds. Put on one zero, their energies agreed within 0.13 meV per atom in nine of ten, but about one magnetic run in fifty ended in another state."}, "notes": ["The moments are spins alone, and a site's is that within a sphere whose radius is about 0.4 of its atom's shortest bond.", "The values with spin–orbit coupling rest on a further run, with no atom moved and the spins started along c. All the others leave it out. A small change in an actinide's spin doesn't show that the coupling matters little.", "A partly filled 5f shell has several states in r²SCAN, and a calculation can end in one that is up to 0.1 eV per atom above the lowest, with another gap and another ranking of the magnetic orders. In our tests, r²SCAN's volumes for metals with moments on plutonium ran from 6% too small to 10% too large.", "The moments on plutonium are the spins alone, without the orbital moment, which opposes the spin and is usually as large or larger. The real moments on plutonium, and their order, may be quite different, and in many such metals they vanish. With five 5f electrons plutonium's real moment is about 1 μB at most, and with six it is zero, so a larger spin here doesn't mean a larger real moment.", "DFT can miss strong correlation in the 5f bands of plutonium, so the real states at the Fermi level may be quite different.", "r²SCAN can give a metal moments that are too large, or that the real one lacks, and can choose the wrong order."], "caution": "Some of these results are doubtful; see the notes after them.", "structure": {"origin_choice": 2, "cell": {"a": 4.363, "c": 7.822}, "sites": [["Pu", "2c", 0.25, 0.25, 0.3554], ["Au", "2a", 0.75, 0.25, 0], ["Sb", "2c", 0.25, 0.25, 0.7737], ["H", "2b", 0.75, 0.25, 0.5]], "relaxed_in": "r²SCAN", "starting_structure": "a calculated one from the Alexandria database"}, "values": {"magnetic_order": "antiferromagnetic", "kind_of_order_is_decided_in_this_method": true, "net_moment_μB_per_formula_unit": 0.0, "site_moments_μB": {"Pu": [4.64, -4.64, 4.6, -4.6]}, "with_spin_orbit": {"sizes_of_spin_moments_μB": {"Pu": 4.42}}, "without_it_on_the_same_k_points": {"sizes_of_spin_moments_μB": {"Pu": 4.62}}, "list_of_orders_from_another_structure_or_filling": [{"order": "the ground state's order (spins opposed in half of the Pu–Pu pairs at 3.76 Å, 3/4 at 4.35 Å and half at 6.48 Å)", "energy_meV_per_magnetic_atom": -73}, {"order": "spins opposed in half of the Pu–Pu pairs at 3.76 Å, all at 4.35 Å and half at 6.48 Å", "energy_meV_per_magnetic_atom": -49}, {"order": "spins opposed in 3/4 of the Pu–Pu pairs at 3.76 Å, half at 4.35 Å and 3/4 at 6.48 Å", "energy_meV_per_magnetic_atom": -48}, {"order": "spins opposed in none of the Pu–Pu pairs at 3.76 Å, none at 4.35 Å and all at 6.48 Å", "energy_meV_per_magnetic_atom": -45}, {"order": "spins opposed in all of the Pu–Pu pairs at 3.76 Å, none at 4.35 Å and none at 6.48 Å", "energy_meV_per_magnetic_atom": -39}, {"order": "parallel spins", "energy_meV_per_magnetic_atom": 0}]}, "ground_state": {"method": "r²SCAN", "program": "dft", "energy_above_hull_meV_per_atom": 24}, "notes_on_the_results": {"notes": ["By their coarse meshes of k-points, the list's energies can be several meV off.", "Spins are opposed in half of the Pu–Pu pairs at 3.83 Å and in 3/4 at 4.36 Å.", "This is the lowest state found from nine collinear starts. The list's distances and energies, per Pu, are from rougher runs with fewer k-points, on the structure to which parallel spins first relaxed. With the full k-points, this state lies 15.2 meV per Pu below parallel spins. The list leaves out further states, from −42 up.", "Parallel spins gain 65 meV per Pu by a distortion that changes the crystal's symmetry, to which an opposed order led, and the comparison allows for that. Much of that gain may come from another filling of the f orbitals, and not from the atoms' moves.", "In its magnetic order, a distortion shifts atoms by up to 0.04 Å, which is averaged out in the structure that is given. Before that averaging, half of Pu has 4 H at 2.44 to 2.49 Å and half has 4 H at 2.41 to 2.49 Å.", "The list is from before parallel spins gained 65 meV per Pu, so its differences hold much of that gain, and aren't couplings of the spins."]}}